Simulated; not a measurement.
{"formula": "La2RhSi2", "space_group": "C2/m", "property": "Bader charges", "method": {"name": "r²SCAN, with Bader's analysis of the density", "program": "our DFT code", "known_error": "In our tests on over 100 crystals, our DFT code's and VASP's mean charges of an element differed by 0.01 e in the median, and by about 0.3 e at most, in perchlorates, where our DFT code's match a calculation with all the electrons."}, "notes": ["Sites are numbered by element in the order of the structure's list, and are given only where an element's atoms differ by 0.05 e or more.", "A Bader charge is not an oxidation state: in a salt it's usually smaller, and in an alloy it also counts how the atoms share the space.", "Our own script averages the atoms' charges, and gives any maximum of the density on a bond between two like atoms of a non-metal or metalloid to those atoms.", "Electrons between the atoms, as in an electride, count as an atom's unless the density has a maximum there."], "values": {"mean_charges_e": {"La": 1.44, "Rh": -1.23, "Si": -0.83}, "charges_of_unlike_sites_e": {"La1": 1.34, "La2": 1.55, "Si1": -0.58, "Si2": -1.07}, "mean_basin_volumes_Å3": {"La": 23.0, "Rh": 23.9, "Si": 23.5}}, "structure": {"cell": {"a": 11.211, "b": 4.256, "c": 11.078, "beta": 117.79}, "sites": [["La", "4i", 0.1058, 0, 0.397], ["La", "4i", 0.2884, 0, 0.8566], ["Rh", "4i", 0.4518, 0, 0.193], ["Si", "4i", 0.0376, 0, 0.9154], ["Si", "4i", 0.3984, 0, 0.3884]], "relaxed_in": "r²SCAN", "starting_structure": "a calculated one from the Alexandria database"}, "ground_state": {"method": "r²SCAN", "program": "our DFT code", "energy_above_hull_meV_per_atom": 39, "magnetic_order": "none"}, "run_times": {"this_property": ["Our DFT code, r²SCAN single point with Bader charges (10 atoms, 450 k-points): 19 s on 16 vCPUs (AMD EPYC)."]}}